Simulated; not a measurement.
{"formula": "Ta8Fe", "space_group": "I4/mmm", "property": "orbital make-up of the electronic states", "method": {"name": "r²SCAN, with Löwdin's projections of the states", "program": "our DFT code", "known_error": "In our tests on 61 crystals, our DFT code and VASP agreed within 0.05 eV on a centre and 1 point on a share nine times in ten, but another choice of orbitals often changes a share by 10 to 60% of itself, and typically moves a centre by 0.1 eV, or by 0.3 for an early metal's d and 0.7 for a metal's p."}, "notes": ["Our DFT code projects the states on free atoms' orbitals, made orthogonal by Löwdin's method, and our own script averages over energy, so counts and shares are approximate.", "A shell's centre is the mean energy of the middle 80% of its filled states, over all its element's atoms, and its marks are the means around their 10% and 90% points. Its count includes its share of the bonds, so a formally empty shell has one too.", "Energies are from the Fermi level, and states are counted down to −12 eV, or −17 for Ta 5d. A shell may have gaps between its marks, so its centre is a mean and needn't be a level. Weight in a distant band can pull a mark far out, and the centre too.", "Densities of states are of both spins, and are converged to about 5%, except beside narrow peaks and in dips. Those at the Fermi level are averaged over about 0.1 eV, so beside a steep edge they take in its tail.", "The rest of the states lies in shells that aren't named, such as most elements' outer s, or in no orbital, as between the atoms. Most metals' empty p shells aren't projected on, so their neighbours' counts and shares take in part of that weight.", "These states are calculated without spin–orbit coupling, which would split Ta 5d.", "The remaining notes are on the crystal's structure and ground state.", "r²SCAN puts the magnetic metals Cr, Fe and Co too low in energy beside many of their compounds, so one that has been made can seem unstable, most of all where that element is among its competing phases.", "r²SCAN can give a metal moments that are too large, or that the real one lacks, and can choose the wrong order."], "caution": "The crystal's structure or ground state is in some doubt; see the notes after the results.", "structure": {"cell": {"a": 9.749, "c": 3.269}, "sites": [["Ta", "8h", 0.339, 0.339, 0], ["Ta", "8i", 0.3325, 0, 0], ["Fe", "2a", 0, 0, 0]], "relaxed_in": "r²SCAN", "starting_structure": "a calculated one from the Alexandria database"}, "values": {"filled_shells": {"Ta 5d": {"electrons_per_atom": 4.0, "centre_eV": -1.88, "lower_mark_eV": -4.0, "upper_mark_eV": -0.4}, "Fe 3d": {"electrons_per_atom": 6.8, "centre_eV": -1.96, "lower_mark_eV": -3.5, "upper_mark_eV": -0.6}}, "states_at_the_fermi_level_per_eV_per_atom": 1.03, "mean_states_per_eV_per_atom_in_ranges_from_the_fermi_level": {"−1.5 to 0 eV": 1.41, "−0.3 to 0 eV": 1.12, "0 to 0.3 eV": 0.94, "0 to 1.5 eV": 0.61}, "shares_at_the_fermi_level_percent": {"Ta 5d": 77, "Fe 3d": 8, "the rest": 15}, "states_at_the_fermi_level_per_eV_per_atom_of_its_element": {"Ta 5d": 0.89, "Fe 3d": 0.74}}, "ground_state": {"method": "r²SCAN", "program": "our DFT code", "energy_above_hull_meV_per_atom": 51, "magnetic_order": "antiferromagnetic", "kind_of_order_is_decided_in_this_method": false}, "notes_on_the_results": {"notes": ["Within 1.5 eV of the Fermi level the density of states, per eV and atom and averaged over about 0.1 eV, is highest (1.69) at −1.45 eV. It stays above half of that from −1.93 to +0.23 eV, which reaches beyond those 1.5 eV. Within 1.5 eV of the Fermi level it is lowest (0.42) at +1.10 eV.", "The remaining notes are on the crystal's structure and ground state.", "The magnetic order is undecided, since the lowest states are too close to rank with confidence.", "In its magnetic order, a distortion strains the crystal by up to 0.2%, which is averaged out in the structure that is given."]}, "run_times": {"this_property": ["Our DFT code, r²SCAN single point with density of states (18 atoms, 363 k-points, 2,205-point k-mesh for the density of states, spin-polarised): 5.0 min on 16 vCPUs (AMD EPYC)."]}}